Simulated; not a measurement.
{"formula": "TlPbDyBr6", "space_group": "P-31c", "property": "electric field gradients and quadrupole couplings", "method": {"name": "r²SCAN+rVV10", "program": "our DFT code", "known_error": "In our tests on 74 crystals, 83 quadrupole couplings of various elements lay typically 10% from the measured ones, and within 25% four times in five, though small ones can be far off."}, "notes": ["The gradients are for atoms at rest. Vzz is the tensor's principal value of largest size. A coupling is the size of eQVzz/h, for the isotope's tabulated quadrupole moment Q (Stone, IAEA, INDC(NDS)-0833, 2021).", "Spin–orbit coupling is left out, which can move the gradients at and beside Tl and Pb. In our tests it moved some heavy elements' by next to nothing, and Bi's in Bi₂Se₃ by over half.", "We haven't compared a gradient at Tl and Pb with measurement, so the known error doesn't cover it.", "Any hyperfine field from the 4f moments of Dy is left out.", "The remaining notes are on the crystal's structure and ground state.", "Dy is calculated as trivalent, with its 4f electrons held in the core, so their moment and levels are left out. Its PAW file is pslibrary's, regenerated with an added f projector that was set by agreement with VASP.", "The gap in r²SCAN+rVV10 is usually too narrow, but the 4f levels that are left out, above all Pr's and Tb's, can really lie inside a wide gap, and make the real one narrower still.", "With spin–orbit coupling a gap in r²SCAN+rVV10 is usually too narrow, so it needn't be nearer the real one than the gap without.", "The ground state's values with spin–orbit coupling are our DFT code's without it, plus the changes that VASP finds in r²SCAN, since our DFT code can't add it with our PAW files that hold 4f electrons in the core."], "caution": "The crystal's structure or ground state is in some doubt; see the notes after the results.", "structure": {"cell": {"a": 7.552, "c": 13.43}, "sites": [["Tl", "2b", 0, 0, 0], ["Pb", "2c", "1/3", "2/3", 0.25], ["Dy", "2d", "2/3", "1/3", 0.25], ["Br", "12i", 0.0225, 0.3784, 0.6284]], "relaxed_in": "r²SCAN+rVV10", "starting_structure": "a calculated one from the Alexandria database"}, "values": {"sites": {"Tl": {"Vzz_1e21_V_per_m2": 1.83, "asymmetry": 0.0}, "Pb": {"Vzz_1e21_V_per_m2": 3.11, "asymmetry": 0.0}, "Dy": {"Vzz_1e21_V_per_m2": null}, "Br": {"Vzz_1e21_V_per_m2": -11.4, "asymmetry": 0.26, "Vzz_axis": "at 83° to its shortest bond (to Dy)", "isotope": "79Br", "quadrupole_coupling_size_MHz": 85.1, "highest_NQR_line_MHz": 43.0}}}, "ground_state": {"method": "r²SCAN+rVV10", "program": "our DFT code", "energy_above_hull_meV_per_atom": 30, "magnetic_order_without_4f_moments": "none"}, "notes_on_the_results": {"notes": ["In 10²¹ V/m², Vzz comes out as −0.45 (asymmetry 0.00) at Dy. That isn't given as a value, since the 4f electrons are frozen as a round shell, which leaves out their own gradient.", "By Löwdin's projections, Br's p orbital along the axis of Vzz holds 1.89 electrons, and the two across it 1.75 each on average. These counts move charge from anions to cations, so they compare only between sites with like neighbours, and to about 0.03 electron. In our tests an imbalance of under 0.2 electron followed the gradient poorly.", "The remaining notes are on the crystal's structure and ground state.", "The ground state's band edges weren't searched for again with spin–orbit coupling, so its gap with that may be too wide."]}, "run_times": {"this_property": ["Our DFT code, r²SCAN+rVV10 single point with electric field gradients (18 atoms, 75 k-points): 14 s on 16 vCPUs (Intel Xeon).", "Our DFT code, r²SCAN+rVV10 single point (18 atoms, 75 k-points): 15 s on 16 vCPUs (Intel Xeon).", "Together these used 7.7 vCPU-minutes."]}}